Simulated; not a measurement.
{"material": "amorphous SiO₂/largely crystalline HfO₂ with an oxide layer of 75% Mg and 25% V", "family": "dipole layers between amorphous silica and largely crystalline hafnia", "design": {"dopant": "V", "codopant": "Mg", "share": 75}, "added_cations_1e14_per_cm2": {"Mg": 5.44, "V": 1.81}, "method": "Learned potentials made this structure. NEP89 quenched the two films, and PET-MAD relaxed them, and then, with every mass set to 25 u, melted the middle of the stack at 5000 K, held it at 3200 K for 4.5 ps, cooled it to 1400 K in 9 ps and then to 100 K, and relaxed it. r²SCAN at 500 eV (PAW, Γ point, dipole correction) then relaxed it for up to 12 steps, towards 0.12 eV/Å. Atoms tagged 0 stayed where the potentials put them, and those tagged 2 moved as one body. The undoped stacks' and crystalline oxides' values were calculated beforehand in the DFT code, with the same PAW files. A threshold shift is the vacuum step of a blank, which is the same stack with a layer of HfO₂, less this stack's.", "check_against_measurements": "This method missed its check: for six elements, differences between mean shifts were 0.32 V off, where 0.25 was allowed and predicting no change gives 0.44. That supports a large change's direction, and not its size. The other quantities are unchecked. No measured shift was compared for V.", "limits": "There is no silicon channel, gate metal or fixed charge, and the layer was put at the interface by hand. The potentials have no explicit long-range electrostatics. PET-MAD's energies favour large dipoles more than r²SCAN's do, so it probably exaggerates differences between layers. The slab's free faces can set its gap. The melt's height is fixed by an assumed volume for each oxide, which the added thickness mostly repeats.", "note": "This is one small glass. Its step scatters from glass to glass by 0.6 to 1.2 V, depending on the layer, so only the mean of many is a prediction. A state's shares are as the DFT code divides it among the atoms, and another division would give other shares.", "zero_of_the_shifts": "The blank only adds HfO₂ to HfO₂, which should shift nothing, yet its vacuum step lies 0.26 ± 0.05 V from that of the stack with no layer, for an unknown cause. So the zero of these shifts is unsure by about that much, and those from the blank were mostly more negative than the measured ones.", "threshold_shift_of_all_cells_V": {"mean": -0.298, "standard_error": 0.081, "cells": 127, "mean_from_the_stack_with_no_layer": -0.029}, "r2SCAN": {"vacuum_step_hafnia_less_silica_eV": -0.637, "slab_gap_eV": 2.577, "highest_filled_state_shares": {"O": 0.95, "Si": 0.0, "Hf": 0.05, "Mg": 0.0, "V": 0.0}, "lowest_empty_state_shares": {"O": 0.27, "Si": 0.01, "Hf": 0.02, "Mg": 0.01, "V": 0.7}, "threshold_shift_V": -1.003, "largest_force_left_eV_per_angstrom": 0.096, "dopants": {"Mg": {"effective_coordination_number": 3.8, "oxygen_bond_angstrom": 1.982, "share_of_its_oxygens_on_Si": 0.35, "share_of_its_oxygens_on_Hf": 0.61}, "V": {"effective_coordination_number": 3.71, "oxygen_bond_angstrom": 1.707, "share_of_its_oxygens_on_Si": 0.25, "share_of_its_oxygens_on_Hf": 0.38}}, "Si_O_Si_bridges": 43, "oxygens_on_one_Si": 10, "O_O_bonds": 0}, "HSE06_on_that_structure": {"vacuum_step_hafnia_less_silica_eV": -0.659, "slab_gap_eV": 3.84}, "structure_from_the_learned_potentials": {"cell_angstrom": [10.5, 10.5, 29.0], "elements": "O O Si O Si O Si O O O O Si O Si O O Si O O O O O O Si O O O O Si O O O Si Si Si O O Si O O Si O Si O O Si Si O O Si O Si Si O Si Si O O O O O O O O O O O Si O O Si Si O O Hf Hf O O O Hf Hf O O O O Hf Hf O Hf O Hf Hf O O O O O O O Hf Hf O O O O O O O O O Hf Hf O O O Hf Hf O O Hf O Hf O O O O Hf O Hf Hf O Hf Hf O O O O O Hf O Hf O O O Mg O O O O O O O O O Mg O O V Mg Mg Mg Mg V", "tags": "0000110011101101010100000011000010000101101100111010111101000110010010101112212211121221222121112122111121111221121212222122211122211222121212211111111111111111111", "positions_angstrom": [[2.664, 7.051, 7.695], [5.564, 3.476, 8.167], [6.219, 0.589, 7.197], [2.446, 10.055, 9.107], [5.919, 4.091, 11.464], [7.57, 9.695, 10.211], [6.163, 3.412, 6.666], [1.375, 8.033, 5.663], [6.619, 10.372, 16.214], [6.448, 7.352, 10.599], [0.913, 10.265, 15.841], [8.824, 4.387, 7.484], [5.157, 5.505, 12.133], [5.874, 1.321, 12.45], [7.292, 1.156, 8.309], [0.556, 1.431, 12.05], [5.41, 6.345, 6.173], [3.969, 6.928, 10.122], [6.736, 7.254, 5.864], [0.132, 9.91, 10.368], [0.376, 8.959, 7.914], [8.032, 5.595, 8.164], [9.531, 3.603, 8.725], [0.558, 3.048, 8.747], [3.46, 4.846, 8.745], [6.916, 9.828, 6.462], [4.681, 0.28, 12.792], [6.323, 1.285, 10.898], [0.179, 8.973, 6.316], [4.008, 6.889, 5.479], [3.392, 2.081, 8.767], [5.607, 4.732, 5.849], [1.167, 2.918, 11.853], [7.649, 8.38, 6.654], [3.836, 6.4, 8.622], [9.908, 4.815, 6.344], [5.872, 1.86, 6.2], [8.447, 0.068, 13.784], [5.21, 6.528, 7.771], [1.335, 7.775, 10.22], [9.974, 0.557, 11.255], [7.77, 8.082, 8.265], [5.043, 7.029, 11.292], [8.942, 7.33, 10.578], [9.162, 8.438, 6.017], [3.307, 0.58, 8.145], [7.718, 8.118, 9.864], [9.18, 10.23, 12.406], [2.651, 2.97, 12.471], [0.934, 4.253, 6.238], [0.243, 3.947, 12.71], [4.21, 3.451, 9.031], [7.502, 0.774, 9.877], [7.057, 0.957, 13.51], [1.166, 9.063, 9.33], [4.384, 9.274, 13.441], [0.987, 2.714, 5.617], [4.718, 3.555, 10.547], [1.383, 4.032, 7.768], [1.86, 5.415, 5.605], [4.829, 0.07, 7.893], [1.107, 3.184, 10.254], [8.909, 1.422, 10.401], [2.594, 0.757, 6.69], [7.766, 3.491, 6.685], [5.642, 2.973, 12.712], [0.278, 0.039, 5.809], [2.464, 6.873, 6.075], [4.478, 8.137, 12.287], [0.528, 1.597, 7.998], [6.781, 8.93, 15.446], [1.073, 1.298, 6.468], [2.388, 6.919, 19.331], [10.16, 8.856, 18.001], [8.874, 5.403, 19.358], [2.484, 8.797, 23.101], [1.014, 8.8, 21.707], [10.116, 1.781, 17.678], [8.985, 8.808, 21.5], [2.486, 1.795, 23.1], [0.833, 7.237, 18.029], [10.217, 6.973, 19.842], [2.507, 4.653, 17.563], [1.339, 0.048, 23.521], [7.333, 2.064, 17.582], [2.485, 5.293, 23.098], [10.402, 3.546, 21.985], [2.268, 3.496, 19.728], [7.739, 5.299, 23.085], [3.783, 7.046, 23.47], [5.148, 7.048, 21.995], [3.406, 1.798, 19.466], [3.782, 0.046, 23.476], [7.47, 5.178, 17.842], [2.301, 5.358, 14.032], [9.089, 1.138, 14.8], [8.985, 1.798, 21.503], [10.085, 5.591, 14.748], [1.017, 5.296, 21.702], [5.146, 0.047, 21.997], [3.496, 5.217, 19.338], [2.376, 0.058, 19.654], [4.862, 0.152, 19.849], [2.14, 1.818, 17.692], [3.731, 8.801, 21.514], [7.706, 7.182, 19.353], [10.363, 5.349, 17.883], [4.858, 3.539, 19.886], [7.673, 0.016, 19.2], [6.261, 8.799, 21.701], [5.149, 3.546, 21.994], [0.898, 3.558, 18.144], [10.125, 3.517, 19.764], [6.263, 1.796, 21.708], [8.073, 9.16, 14.459], [10.404, 7.048, 21.983], [3.587, 8.744, 19.375], [9.036, 7.051, 23.453], [6.592, 0.045, 23.519], [7.738, 8.799, 23.086], [8.989, 5.3, 21.5], [6.219, 6.922, 18.116], [1.338, 3.548, 23.521], [9.034, 0.05, 23.463], [3.735, 1.794, 21.514], [4.782, 1.981, 17.852], [0.943, 10.462, 18.187], [10.209, 0.252, 19.832], [7.74, 1.796, 23.09], [10.4, 0.05, 21.988], [3.783, 3.543, 23.47], [6.027, 0.235, 18.172], [8.813, 1.768, 19.325], [6.263, 5.299, 21.7], [6.594, 3.551, 23.516], [1.341, 7.045, 23.516], [4.868, 7.007, 19.824], [9.033, 3.549, 23.456], [3.793, 4.2, 13.48], [3.735, 5.294, 21.514], [6.255, 3.633, 18.376], [1.017, 1.799, 21.705], [6.594, 7.049, 23.514], [7.642, 3.485, 19.76], [8.489, 5.434, 10.0], [2.981, 9.246, 14.2], [0.472, 8.534, 13.502], [4.987, 5.247, 17.915], [1.207, 7.525, 15.903], [2.236, 8.882, 17.874], [4.316, 3.394, 15.072], [6.932, 7.677, 16.39], [5.171, 8.856, 18.046], [5.506, 8.815, 14.475], [3.368, 3.072, 16.654], [0.941, 3.35, 15.601], [7.388, 4.341, 11.072], [0.726, 4.588, 14.346], [10.496, 8.079, 11.591], [8.873, 8.818, 19.535], [7.441, 1.567, 15.744], [0.187, 1.563, 15.744], [1.357, 8.847, 14.886]]}, "structure_after_r2SCAN": {"cell_angstrom": [10.5, 10.5, 29.0], "elements": "O O Si O Si O Si O O O O Si O Si O O Si O O O O O O Si O O O O Si O O O Si Si Si O O Si O O Si O Si O O Si Si O O Si O Si Si O Si Si O O O O O O O O O O O Si O O Si Si O O Hf Hf O O O Hf Hf O O O O Hf Hf O Hf O Hf Hf O O O O O O O Hf Hf O O O O O O O O O Hf Hf O O O Hf Hf O O Hf O Hf O O O O Hf O Hf Hf O Hf Hf O O O O O Hf O Hf O O O Mg O O O O O O O O O Mg O O V Mg Mg Mg Mg V", "tags": "0000110011101101010100000011000010000101101100111010111101000110010010101112212211121221222121112122111121111221121212222122211122211222121212211111111111111111111", "positions_angstrom": [[2.664, 7.051, 7.695], [5.564, 3.476, 8.167], [6.219, 0.589, 7.197], [2.446, 10.055, 9.107], [5.923, 4.143, 11.448], [7.584, 9.725, 10.205], [6.163, 3.412, 6.666], [1.375, 8.033, 5.663], [6.657, 10.563, 16.174], [6.456, 7.39, 10.572], [0.969, 10.462, 15.765], [8.824, 4.387, 7.484], [5.166, 5.569, 12.099], [5.896, 1.404, 12.426], [7.292, 1.156, 8.309], [0.59, 1.459, 12.033], [5.41, 6.345, 6.173], [3.972, 6.962, 10.109], [6.736, 7.254, 5.864], [0.144, 9.925, 10.366], [0.376, 8.959, 7.914], [8.032, 5.595, 8.164], [9.531, 3.603, 8.725], [0.558, 3.048, 8.747], [3.46, 4.846, 8.745], [6.916, 9.828, 6.462], [4.703, 0.361, 12.746], [6.368, 1.351, 10.881], [0.179, 8.973, 6.316], [4.008, 6.889, 5.479], [3.392, 2.081, 8.767], [5.607, 4.732, 5.849], [1.18, 2.951, 11.838], [7.649, 8.38, 6.654], [3.836, 6.4, 8.622], [9.908, 4.815, 6.344], [5.872, 1.86, 6.2], [8.483, 0.21, 13.77], [5.21, 6.528, 7.771], [1.339, 7.783, 10.22], [10.002, 0.593, 11.235], [7.77, 8.082, 8.265], [5.054, 7.089, 11.273], [8.957, 7.367, 10.576], [9.162, 8.438, 6.017], [3.307, 0.58, 8.145], [7.733, 8.151, 9.863], [9.163, 10.324, 12.382], [2.65, 3.038, 12.478], [0.934, 4.253, 6.238], [0.225, 4.005, 12.631], [4.21, 3.451, 9.031], [7.532, 0.803, 9.873], [7.072, 1.065, 13.494], [1.165, 9.069, 9.331], [4.431, 9.365, 13.41], [0.987, 2.714, 5.617], [4.718, 3.588, 10.544], [1.383, 4.032, 7.768], [1.86, 5.415, 5.605], [4.829, 0.07, 7.893], [1.145, 3.186, 10.233], [8.954, 1.45, 10.351], [2.594, 0.757, 6.69], [7.766, 3.491, 6.685], [5.648, 3.042, 12.696], [0.278, 0.039, 5.809], [2.464, 6.873, 6.075], [4.521, 8.212, 12.266], [0.528, 1.597, 7.998], [6.829, 9.108, 15.43], [1.073, 1.298, 6.468], [2.464, 7.139, 19.273], [10.231, 9.088, 17.948], [8.958, 5.632, 19.319], [2.554, 9.035, 23.055], [1.083, 9.038, 21.662], [10.183, 1.995, 17.624], [9.054, 9.046, 21.454], [2.556, 2.033, 23.054], [0.898, 7.466, 17.996], [10.292, 7.21, 19.789], [2.586, 4.856, 17.504], [1.408, 0.286, 23.476], [7.404, 2.285, 17.526], [2.555, 5.531, 23.052], [10.471, 3.784, 21.939], [2.33, 3.724, 19.677], [7.808, 5.536, 23.039], [3.853, 7.284, 23.425], [5.218, 7.285, 21.949], [3.471, 2.027, 19.43], [3.852, 0.284, 23.43], [7.554, 5.403, 17.827], [2.275, 5.494, 13.892], [9.125, 1.32, 14.743], [9.054, 2.035, 21.457], [10.066, 5.83, 14.52], [1.086, 5.534, 21.656], [5.216, 0.285, 21.952], [3.57, 5.438, 19.291], [2.445, 0.288, 19.605], [4.932, 0.394, 19.802], [2.207, 2.04, 17.629], [3.8, 9.039, 21.469], [7.784, 7.412, 19.327], [10.434, 5.579, 17.831], [4.925, 3.767, 19.837], [7.743, 0.247, 19.153], [6.33, 9.036, 21.656], [5.219, 3.784, 21.949], [0.961, 3.783, 18.085], [10.197, 3.748, 19.706], [6.332, 2.033, 21.662], [8.142, 9.315, 14.477], [10.473, 7.286, 21.938], [3.656, 8.97, 19.328], [9.105, 7.288, 23.407], [6.662, 0.283, 23.474], [7.807, 9.037, 23.041], [9.058, 5.537, 21.454], [6.291, 7.138, 18.11], [1.408, 3.785, 23.476], [9.103, 0.288, 23.417], [3.804, 2.032, 21.468], [4.855, 2.201, 17.806], [1.016, 10.691, 18.143], [10.282, 0.485, 19.783], [7.81, 2.034, 23.045], [10.47, 0.288, 21.942], [3.852, 3.781, 23.425], [6.094, 0.458, 18.139], [8.892, 1.992, 19.284], [6.332, 5.536, 21.655], [6.663, 3.789, 23.47], [1.41, 7.283, 23.47], [4.933, 7.235, 19.782], [9.103, 3.787, 23.41], [3.787, 4.333, 13.418], [3.804, 5.531, 21.469], [6.341, 3.855, 18.344], [1.086, 2.036, 21.66], [6.664, 7.287, 23.469], [7.708, 3.695, 19.728], [8.522, 5.468, 9.997], [3.028, 9.342, 14.168], [0.506, 8.709, 13.466], [5.065, 5.469, 17.872], [1.238, 7.696, 15.856], [2.307, 9.108, 17.819], [4.338, 3.586, 15.015], [6.998, 7.86, 16.374], [5.244, 9.082, 18.017], [5.572, 8.95, 14.44], [3.482, 3.274, 16.648], [0.863, 3.588, 15.521], [7.387, 4.384, 11.045], [0.692, 4.765, 14.223], [10.517, 8.105, 11.606], [8.947, 9.052, 19.493], [7.475, 1.767, 15.686], [0.221, 1.756, 15.69], [1.394, 9.018, 14.847]]}, "run_times": ["melt and quench of 2 cells with the learned potential PET-MAD, 64 runs (163 atoms): 3,228 to 6,364 s each on 4 vCPUs (AMD EPYC, Intel Xeon).", "r²SCAN relaxation, 128 runs (163 atoms): 107 to 753 s each on 16 vCPUs (AMD EPYC, Intel Xeon).", "HSE06 single point, 4 runs (163 atoms): 547 to 902 s each on 16 vCPUs (AMD EPYC, Intel Xeon)."]}